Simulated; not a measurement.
{"formula": "Li5BiSi2O8", "space_group": "C2", "property": "spin–orbit splittings at the band edges", "method": {"name": "r²SCAN with spin–orbit coupling", "program": "dft", "known_error": "In our tests on 11 semiconductors with no atom heavier than tellurium, r²SCAN's split-off energies were typically 5% under the measured ones (in Carrier and Wei, arXiv:cond-mat/0403409), while its gaps are usually too narrow, and its spin splittings have had only one test against measurement (Sakano et al., arXiv:1205.3005)."}, "notes": ["The bands, and so the gap, were made self-consistent with spin–orbit coupling, with no atom moved.", "Coordinates of k are in the reciprocal axes of the conventional cell.", "The remaining notes are on the crystal's structure and ground state.", "With spin–orbit coupling a gap in r²SCAN is usually too narrow, so it needn't be nearer the real one than the gap without."], "structure": {"cell": {"a": 7.402, "b": 7.753, "c": 6.378, "beta": 91.45}, "sites": [["Li", "2a", 0, 0, 0], ["Li", "2a", 0, 0.3498, 0], ["Li", "2b", 0, 0.3857, 0.5], ["Li", "4c", 0.1763, 0.6648, 0.7823], ["Bi", "2b", 0, 0.9929, 0.5], ["Si", "4c", 0.1698, 0.6666, 0.2378], ["O", "4c", 0.0313, 0.8349, 0.2179], ["O", "4c", 0.0368, 0.5019, 0.2463], ["O", "4c", 0.1893, 0.1639, 0.9503], ["O", "4c", 0.2215, 0.1955, 0.5296]], "relaxed_in": "r²SCAN", "starting_structure": "a calculated one from the Materials Project"}, "values": {"r²SCAN_gap_without_the_coupling_eV": 3.14, "r²SCAN_gap_with_the_coupling_eV": 2.55, "valence_top_at": "near k = (0, 0.47, 0.49)", "conduction_bottom_at": "near k = (0.04, 0.99, 0.18)", "valence_spin_splitting_meV": 5, "conduction_spin_splitting_meV": 150, "conduction_spin_splitting_coefficient_α_eV_Å": 0.67}, "ground_state": {"method": "r²SCAN", "program": "dft", "energy_above_hull_meV_per_atom": 79, "magnetic_order": "none"}, "notes_on_the_results": {"notes": ["Without the coupling, the conduction edge at the zone-boundary point k = (0, 1, 0.5) has three levels within 1.59 eV. With it, the second pair of levels there lies 1.70 eV higher than the first, and the third 2.36 eV higher. The closest fit to one threefold level has a split-off energy of 1.56 eV. That doesn't count as a value, since levels so far apart may be unrelated, and fit by chance.", "Without the coupling, the valence edge isn't a threefold level that lies clear of the other bands, so it gets no split-off energy.", "Spins at the valence edge: the band's two branches lie 4.6 meV apart. The edge is a valley away from the k-points at which time reversal makes them meet, so it has no linear coefficient.", "Spins at the conduction edge: the band's two branches lie 147 meV apart. The edge lies 0.183 Å⁻¹ from the zone-boundary point k = (0, 1, 0), where time reversal makes them meet, and 59 meV lower than the band there. Near that point they part by 2αk, with a linear coefficient α of 0.67 eV Å roughly along [3 0 2] and 0.31 across it. The edge's offset is partly in a direction with less splitting, and parts the levels only as 0.144 Å⁻¹ would at the largest α. The spins mix Rashba's pattern with a radial one. Their component along any one axis makes up at most 83% of their squared length, with each direction of k weighted by its splitting squared. But the spin–orbit field that splits the branches keeps less to one axis than the spins do, since they follow it more fully along some axes than along others. The field's share, which is the largest α² over the sum of α² along α's three principal axes, is 72%, and counts as the overall share. Rashba's pattern makes up 59% of the spins' squared length, with the same weights.", "The remaining notes are on the crystal's structure and ground state.", "Without spin–orbit coupling, a wide gap in r²SCAN of an oxide of Bi is typically within about 10% of the measured edge of absorption."]}, "run_times": {"this_property": ["r²SCAN+SOC single point with band energies (16 atoms, 54 k-points, with a search for the band edges over many further k-points): 43 s on 16 vCPUs (Intel Xeon)."]}}